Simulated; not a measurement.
{"formula": "TlPt2Se3", "space_group": "P-3m1", "property": "point defect", "of": {"defect": "S on Se's site"}, "method": {"name": "r²SCAN supercell at one k-point, searched from several starting structures in PBEsol, corrected for its size, and set against HSE06's band edges", "program": "VASP 6.6.1, with our DFT code for the band edges and the permittivity, and pydefect 0.10.1 for the correction"}, "notes": ["Charges from +2 to −2 were calculated, in a supercell of 48 atoms whose images lie 9.6 Å apart. There, at one mean-value k-point, away from Γ, VASP relaxed 15 defect structures with PBEsol, and then, with r²SCAN, the best at each charge that the defect held. A relaxation stops, often at its first step in the second functional, once it is predicted to gain under 4 meV more in the first or 8 meV in the second, and that gain is counted. One that runs out of steps may have up to 50 meV left. The size correction (after Kumagai and Oba) uses a static permittivity of 18 to 20 by axis.", "An electron that might trap itself beside it wasn't sought. Only the nearest neighbours are listed, so longer bonds may be left out."], "caution": "The crystal's structure or ground state is in some doubt; see the notes after the results.", "values": {"host_band_gap_eV": 0.99, "stable_charges": [0], "transition_levels": [], "formation_energy_with_fermi_level_at_valence_band_top_eV": {"0": 0.08}, "formation_energy_with_fermi_level_in_mid_gap_eV": 0.08, "growth_for_these_energies": {"favours_the_defect": "most", "chemical_potentials_from_elements_at_0_K_eV": {"S": -0.24, "Se": -0.19}, "in_equilibrium_with": ["solid TlPt₂S₃ from the Materials Project"]}}, "structure": {"cell": {"a": 7.465, "c": 6.019}, "sites": [["Tl", "2d", "1/3", "2/3", 0.3448], ["Pt", "1a", 0, 0, 0], ["Pt", "3e", 0.5, 0, 0], ["Se", "6i", 0.1695, 0.8305, 0.7916]], "relaxed_in": "r²SCAN", "starting_structure": "a calculated one from the Materials Project"}, "ground_state": {"method": "r²SCAN", "program": "our DFT code", "energy_above_hull_meV_per_atom": 0, "magnetic_order": "none"}, "notes_on_the_results": {"notes": ["Aligned by the mean electrostatic potential, HSE06's valence-band top lies 0.12 eV below r²SCAN's, and its conduction-band bottom 0.18 eV above r²SCAN's, whose gap is 0.69 eV with the supercell's settings. These values leave out spin–orbit coupling, which narrows the ground state's gap by 0.03 eV. Unless it is said below, a deep level stays put while those edges move, so its depth changes by that edge's shift.", "The defect is neutral at every Fermi level, with no level in the gap.", "At a charge of 0, it has 3 Pt at 2.36 to 2.42 Å, where Se had 3 Pt at 2.48 to 2.53 Å.", "The remaining notes are on the crystal's structure and ground state.", "Without spin–orbit coupling, a narrow gap in r²SCAN of a compound of Sb, Te, Hg or Tl can be too wide as well as too narrow."], "on_the_method": {"known_error": "This sort of defect wasn't checked systematically, but donors' levels deeper than 0.1 eV were 0.4 eV from measured ones on average, and anion vacancies' 0.6 eV; formation energies were 0.5 eV off for Schottky and Frenkel pairs, nearly all in halides, and a like calculation of neutral oxygen vacancies was 0.8 eV off."}}, "run_times": {"this_property": ["Our DFT code, r²SCAN single point, 2 runs (12 atoms): 5 s (36 k-points) and 16 s (150 k-points) on 4 vCPUs.", "Our DFT code, HSE06 single point with band energies (12 atoms, 80 k-points, bands at 7 k-points): 3.2 min on 16 vCPUs (AMD EPYC).", "Our DFT code, HSE06 single point (12 atoms, 80 k-points): 78 s on 16 vCPUs (AMD EPYC).", "Our DFT code, r²SCAN single point with band energies (12 atoms, 80 k-points, bands at 4 k-points): 11 s on 4 vCPUs (AMD EPYC).", "Our DFT code, r²SCAN DFPT Γ-point phonons, permittivity and Born charges with their ground state (12 atoms, 5×5×5 k-mesh, 175-point k-mesh for the density and further k-points of its own for the field's response): 99 s on 16 vCPUs (AMD EPYC).", "pydefect, finite-size charge corrections, 12 runs: 2 to 3 s each on 4 vCPUs (Intel Xeon), summing to 32 s.", "Its runs, timed or not, include those on the perfect crystal, and any on an element, but not those behind its hull of competing phases."]}}